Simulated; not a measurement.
{"material": "amorphous Ti₇₆La₂₄ oxide", "family": "optical oxide films and glasses", "design": {"base": "Ti", "second": "La", "second_percent": 24, "third": null, "third_percent": 0, "fourth": null, "fourth_percent": 0}, "nominal_atomic_percent": {"La": 8.33, "O": 65.28, "Ti": 26.39}, "method": "One cell of this glass, which learned potentials quenched from the melt and DFT then relaxed. One cell's values scatter about the glass's. Springs kept the hot anions from pairing. So fast a quench leaves more disorder than a real glass has, and the composition may really crystallise or unmix. VASP then calculated the cells in r²SCAN+rVV10 at one k-point, without spin. A cell counts as relaxed if no force is over 0.15 eV/Å. A learned potential proposes how the ions follow a strain or a field, and directions in which it slides are pinned. That can leave one cell's modulus a fifth too high. The moduli are Voigt's averages, an upper bound. Neighbours are counted within 1.32 times the cation's usual distance to its three nearest anions, and their means are over the cations. The mean bond length averages each kind of bond's median. The formation energy is from the elements' crystals and molecules, whose runs had their own cutoff and k-meshes, with no correction. The electrons' responses are plain r²SCAN's. The spectrum is of independent electrons on a finer mesh, with the empty bands raised by HSE06's shift. Tauc's line is fitted where α is 30,000 to 200,000 per cm, and no gap is given where it ends well below the cells' lowest transitions. The index is at 633 nm, from ε∞ in a finite field, with that spectrum's dispersion.", "check_against_measurements": {"summary": "Against measurements on dense films and bulk glasses of oxides and oxynitrides, this method's mean error, and its root-mean-square error in a change, were: density 1% low and 5% (45 cases); Young's modulus 18% low and 21% (29 cases); index 1% high and 3% (34 cases); dielectric constant κ 3% low and 37% (76 cases); Tauc gap 13% low and 23% (31 cases, and 1 with no value). Over amorphous materials of all sorts, they were 1% high and 2% for 50 bond lengths, and 1% high and 13% for 53 coordination numbers. No formation energy or thermal conductivity was compared.", "properties": {"density": {"bar": "met", "least_change_taken_as_resolved": "12%"}, "Young's modulus": {"bar": "missed, with an error in a change of 21% (23% among films), against a bar of 11% and 64% for predicting no change", "least_change_taken_as_resolved": "26%"}, "refractive index": {"bar": "missed, with an error in a change of 4.1% among films, against a bar of 3.5% and 19% for predicting no change", "least_change_taken_as_resolved": "7%"}, "dielectric constant κ": {"bar": "missed, with an error in a change of 37% (45% among films), against a bar of 15% and 90% for predicting no change", "least_change_taken_as_resolved": "57%"}, "Tauc gap": {"bar": "missed, with an error in a change of 23%, against a bar of 9% and 39% for predicting no change", "least_change_taken_as_resolved": "26%"}, "mean bond length": {"bar": "missed, with an error in a change of 2.7% among films, against a bar of 2% and 22% for predicting no change", "least_change_taken_as_resolved": "4%"}, "mean coordination number": {"bar": "missed, with an error in a change of 13% (15% among films), against a bar of 10% and 69% for predicting no change", "least_change_taken_as_resolved": "17%"}}}, "atoms_in_the_cell": {"La": 8, "O": 64, "Ti": 26}, "density_g_per_cm3": 4.547, "youngs_modulus_gpa": 91.239, "mean_coordination": 6.176, "mean_bond_length_angstrom": 2.114, "formation_energy_ev_per_atom": -3.448, "bulk_modulus_gpa": 72.105, "shear_modulus_gpa": 35.388, "failures": [], "structure_from_the_learned_potential": {"cubic_cell_side_angstrom": 10.752, "positions_angstrom": {"La": [[4.301, 7.482, 2.077], [9.185, 9.245, 9.28], [2.429, 9.951, 10.092], [6.854, 1.979, 9.163], [6.472, 0.026, 2.433], [10.687, 2.267, 7.984], [0.736, 3.34, 4.59], [6.554, 4.154, 1.835]], "O": [[1.079, 5.65, 2.95], [0.608, 3.348, 1.994], [4.784, 1.918, 3.178], [2.026, 1.099, 3.89], [2.64, 7.91, 3.68], [10.096, 1.355, 0.84], [9.795, 7.839, 7.307], [8.976, 0.564, 7.993], [4.012, 0.873, 9.757], [6.488, 8.296, 2.348], [0.62, 1.467, 5.995], [5.537, 2.528, 0.384], [0.094, 7.503, 5.189], [1.093, 6.618, 7.987], [2.588, 7.122, 10.403], [8.206, 7.564, 0.167], [8.96, 2.934, 9.438], [4.631, 9.713, 6.634], [8.208, 8.09, 4.12], [10.192, 1.197, 3.45], [6.446, 3.582, 4.46], [2.073, 4.072, 10.619], [2.991, 2.411, 1.391], [3.282, 5.435, 8.527], [5.448, 6.917, 0.003], [9.571, 4.654, 6.334], [3.787, 5.224, 1.456], [4.181, 10.341, 4.234], [0.107, 9.432, 0.215], [3.006, 3.871, 3.746], [5.565, 5.788, 3.198], [7.564, 9.294, 6.626], [8.082, 6.041, 2.504], [8.756, 6.001, 8.791], [1.647, 0.383, 1.391], [6.819, 0.363, 4.737], [9.019, 4.054, 1.137], [1.761, 9.623, 5.671], [2.775, 7.485, 6.416], [7.357, 5.88, 5.505], [4.209, 4.798, 6.082], [8.585, 2.253, 5.907], [0.472, 9.49, 3.224], [6.823, 3.786, 7.246], [4.117, 10.203, 1.643], [4.396, 8.725, 8.972], [0.923, 9.466, 8.273], [4.371, 2.076, 5.852], [4.691, 3.25, 8.778], [1.454, 4.426, 6.476], [9.442, 4.021, 3.582], [7.684, 2.012, 2.209], [1.437, 1.601, 9.7], [6.379, 0.677, 7.218], [5.644, 6.134, 8.377], [8.686, 9.808, 1.815], [5.162, 7.821, 4.75], [0.05, 4.57, 8.836], [6.782, 10.398, 9.559], [7.098, 8.1, 8.635], [9.655, 10.19, 5.497], [10.148, 7.32, 2.312], [7.229, 4.82, 10.302], [10.706, 5.707, 0.297]], "Ti": [[3.92, 2.494, 10.352], [2.437, 4.334, 2.036], [7.804, 4.015, 5.699], [6.061, 9.537, 8.149], [8.927, 8.537, 5.701], [1.394, 5.583, 9.915], [3.321, 0.793, 2.615], [10.097, 5.853, 7.553], [3.687, 8.758, 5.207], [10.489, 10.346, 1.704], [9.963, 5.367, 2.227], [9.166, 4.575, 10.09], [2.639, 5.65, 6.84], [1.134, 2.028, 0.677], [1.03, 8.333, 6.92], [5.22, 0.442, 5.633], [4.62, 3.252, 4.541], [5.183, 4.541, 7.642], [0.816, 7.616, 3.551], [0.714, 0.123, 4.75], [8.16, 0.524, 6.291], [4.195, 6.993, 9.421], [7.061, 6.621, 9.755], [6.663, 6.841, 4.165], [9.41, 2.418, 2.356], [8.286, 7.914, 1.994]]}}, "structure_relaxed_by_dft": {"cubic_cell_side_angstrom": 10.727, "positions_angstrom": {"La": [[4.275, 7.447, 2.065], [9.147, 9.27, 9.239], [2.413, 9.927, 10.077], [6.864, 1.986, 9.119], [6.436, 0.029, 2.388], [10.692, 2.293, 7.956], [0.735, 3.332, 4.594], [6.527, 4.138, 1.819]], "O": [[1.069, 5.639, 2.959], [0.609, 3.347, 2.003], [4.764, 1.914, 3.184], [2.025, 1.108, 3.887], [2.634, 7.894, 3.667], [10.056, 1.35, 0.869], [9.755, 7.831, 7.304], [8.957, 0.595, 7.952], [3.979, 0.888, 9.67], [6.461, 8.266, 2.327], [0.624, 1.444, 5.983], [5.565, 2.41, 0.413], [0.084, 7.476, 5.193], [1.078, 6.602, 7.956], [2.581, 7.128, 10.402], [8.189, 7.558, 0.153], [8.962, 2.924, 9.434], [4.619, 9.698, 6.604], [8.176, 8.081, 4.099], [10.177, 1.2, 3.478], [6.446, 3.575, 4.432], [2.041, 4.035, 10.592], [2.989, 2.396, 1.388], [3.248, 5.427, 8.539], [5.436, 6.908, 10.72], [9.586, 4.627, 6.315], [3.795, 5.163, 1.433], [4.161, 10.31, 4.202], [0.097, 9.402, 0.215], [2.991, 3.868, 3.743], [5.546, 5.759, 3.196], [7.539, 9.282, 6.614], [8.066, 6.025, 2.485], [8.698, 5.961, 8.748], [1.635, 0.39, 1.406], [6.799, 0.364, 4.705], [9.002, 4.02, 1.151], [1.76, 9.593, 5.65], [2.783, 7.463, 6.421], [7.378, 5.874, 5.478], [4.219, 4.805, 6.072], [8.58, 2.248, 5.843], [0.475, 9.466, 3.218], [6.852, 3.783, 7.204], [4.077, 10.152, 1.614], [4.38, 8.721, 8.95], [0.919, 9.433, 8.258], [4.373, 2.095, 5.86], [4.739, 3.3, 8.819], [1.485, 4.344, 6.517], [9.405, 4.02, 3.599], [7.652, 2.013, 2.258], [1.362, 1.551, 9.686], [6.367, 0.679, 7.179], [5.63, 6.135, 8.339], [8.658, 9.792, 1.816], [5.148, 7.798, 4.74], [0.047, 4.583, 8.826], [6.781, 10.396, 9.54], [7.073, 8.096, 8.607], [9.628, 10.15, 5.479], [10.116, 7.308, 2.319], [7.211, 4.8, 10.287], [10.672, 5.696, 0.306]], "Ti": [[3.952, 2.475, 10.348], [2.42, 4.324, 2.047], [7.831, 4.0, 5.632], [6.04, 9.536, 8.123], [8.89, 8.504, 5.683], [1.396, 5.566, 9.89], [3.296, 0.771, 2.611], [10.057, 5.856, 7.533], [3.674, 8.736, 5.21], [10.466, 10.323, 1.695], [9.929, 5.362, 2.23], [9.144, 4.563, 10.078], [2.646, 5.612, 6.843], [1.125, 2.038, 0.676], [1.023, 8.311, 6.9], [5.198, 0.458, 5.59], [4.62, 3.257, 4.528], [5.225, 4.532, 7.611], [0.811, 7.601, 3.549], [0.702, 0.127, 4.736], [8.144, 0.528, 6.251], [4.179, 6.989, 9.394], [7.046, 6.608, 9.709], [6.644, 6.828, 4.153], [9.373, 2.408, 2.375], [8.256, 7.904, 1.972]]}}, "run_times": ["melt and quench on the learned potential PET-MAD-S 1.6 (with VASP's single points, to correct its pressure), 6 runs (98 atoms): 7,545 to 11,417 s each on 4 vCPUs (AMD EPYC).", "r²SCAN+rVV10 relaxation in VASP, 6 runs (98 atoms): 342 to 1,511 s each on 16 vCPUs (AMD EPYC, Intel Xeon).", "r²SCAN response to a field in VASP, 4 runs (98 atoms): 1,563 to 3,011 s each on 16 vCPUs (AMD EPYC, Intel Xeon).", "r²SCAN+rVV10 force constants in VASP, 4 runs (98 atoms): 819 to 1,510 s each on 16 vCPUs (AMD EPYC, Intel Xeon).", "r²SCAN+rVV10 elastic constants in VASP, 5 runs (98 atoms): 1,342 to 3,623 s each on 16 vCPUs (AMD EPYC, Intel Xeon).", "HSE06 levels in VASP, 4 runs (98 atoms): 226 to 562 s each on 16 vCPUs (AMD EPYC, Intel Xeon).", "r²SCAN optical spectrum in VASP, 4 runs (98 atoms): 902 to 1,670 s each on 16 vCPUs (AMD EPYC).", "r²SCAN+rVV10 elastic constants in VASP, with no result: 3,242 s on 16 vCPUs (AMD EPYC)."]}